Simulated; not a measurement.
{"formula": "Bi2InCrO6", "space_group": "P2_1/c", "property": "magnetic ground state among collinear orders", "method": {"name": "r²SCAN+U (U = 1 eV on Cr)", "program": "dft", "known_error": "On oxides and halides with a U in our tests, it told rightly whether a magnet has a net moment or is an antiferromagnet in 158 of 184, missed measured ordered moments by 0.3 μB on average, and gave an order to 10 of 11 that really have none. Its competing phases and elements may have used one too. Put on one zero, their energies agreed within 0.13 meV per atom in nine of ten, but about one magnetic run in fifty ended in another state."}, "notes": ["The moments are spins alone, and a site's is that within a sphere whose radius is about 0.4 of its atom's shortest bond.", "The values with spin–orbit coupling rest on a further run, with no atom moved and the spins started along c. All the others leave it out.", "In our tests on oxides, the gap in r²SCAN with a U missed measured ones by 0.5 eV on average, and was about as often too wide as too narrow.", "With spin–orbit coupling a gap in r²SCAN+U is usually too narrow, so it needn't be nearer the real one than the gap without."], "caution": "Some of these results are doubtful; see the notes after them.", "values": {"magnetic_order": "ferromagnetic", "kind_of_order_is_decided_in_this_method": false, "net_moment_μB_per_formula_unit": 3.0, "magnetisation_T": 0.28, "site_moments_μB": {"Cr": 2.46}, "with_spin_orbit": {"sizes_of_spin_moments_μB": {"Cr": 2.45}, "net_spin_moment_μB_per_formula_unit": 2.99}, "without_it_on_the_same_k_points": {"sizes_of_spin_moments_μB": {"Cr": 2.46}, "net_spin_moment_μB_per_formula_unit": 3.0}, "list_of_orders": [{"order": "parallel spins", "energy_meV_per_magnetic_atom": 0}, {"order": "spins opposed in none of the Cr–Cr pairs at 5.47 Å, half at 5.64 Å and none at 5.84 Å", "energy_meV_per_magnetic_atom": 0.3}, {"order": "spins opposed in none of the Cr–Cr pairs at 5.47 Å, all at 5.64 Å and none at 5.84 Å", "energy_meV_per_magnetic_atom": 0.8}, {"order": "spins opposed in all of the Cr–Cr pairs at 5.47 Å, half at 5.64 Å and none at 5.84 Å", "energy_meV_per_magnetic_atom": 0.8}]}, "structure": {"cell": {"a": 5.473, "b": 5.841, "c": 9.632, "beta": 124.46}, "sites": [["Bi", "4e", 0.2348, 0.0469, 0.7448], ["In", "2a", 0, 0, 0], ["Cr", "2d", 0.5, 0, 0.5], ["O", "4e", 0.1452, 0.1785, 0.4554], ["O", "4e", 0.2692, 0.7047, 0.4443], ["O", "4e", 0.3722, 0.0371, 0.2605]], "relaxed_in": "r²SCAN+U (U = 1 eV on Cr)", "starting_structure": "a calculated one from the Alexandria database"}, "ground_state": {"method": "r²SCAN+U", "program": "dft", "energy_above_hull_meV_per_atom": 45}, "notes_on_the_results": {"notes": ["By their coarse meshes of k-points, the list's energies can be several meV off.", "The magnetic order is undecided, since the lowest states are too close to rank with confidence. One of them has opposed spins and no net moment, and the values are for another.", "This is the lowest state found from ten collinear starts. The list's distances and energies, per Cr, are from rougher runs with fewer k-points, on the structure relaxed from parallel spins. With the full k-points, and relaxed only where that promised a gain, the best other state of short period lies 0.8 meV per Cr higher. An order that turns over less often, as with two layers up and two down, lies closer to parallel spins, at +0.3 meV per Cr with the full k-points, but isn't counted as the best other state. The gap depends on the order: in r²SCAN+U and on the same k-points, another state, with opposed spins and no net moment, has a gap that is 0.30 eV wider. In the rougher runs, an opposed order at +0.8 meV per Cr has a gap in r²SCAN+U that is 0.36 eV wider than parallel spins'. The list leaves out further states, from +1.1 up."]}}